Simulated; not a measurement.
{"material": "amorphous SiO₂/largely crystalline HfO₂ with an oxide layer of Al, at 3.6×10¹⁴ cations/cm²", "family": "thinner and thicker dipole layers between amorphous silica and largely crystalline hafnia", "design": {"dopant": "Al", "codopant": null, "share": 50, "cations": 4}, "added_cations_1e14_per_cm2": {"Al": 3.63}, "method": "Learned potentials made this structure. NEP89 quenched the two films, and PET-MAD relaxed them, and then, with every mass set to 25 u, melted the middle of the stack at 5000 K, held it at 3200 K for 4.5 ps, cooled it to 1400 K in 9 ps and then to 100 K, and relaxed it. r²SCAN at 500 eV (PAW, Γ point, dipole correction) then relaxed it for up to 12 steps, towards 0.12 eV/Å. Atoms tagged 0 stayed where the potentials put them, and those tagged 2 moved as one body. The undoped stacks' and crystalline oxides' values were calculated beforehand in the DFT code, with the same PAW files. A threshold shift is the vacuum step of a blank, which is the same stack with a layer of HfO₂, less this stack's. The blank's layer has as many cations as this one. What HSE06 adds to the blank is taken from a blank with eight. No cell was tested for whether bonds still join the silica to the hafnia.", "check_against_measurements": "At this dose the method failed its check. With La, Al and Y, mean shifts from the blank were 0.165 V off, where predicting no shift gives 0.166, though the three came out in the measured order. From the stack with no layer, which wasn't the check's zero, they were 0.05 V off. The measured values were interpolated or scaled from other doses, and the other elements and quantities are unchecked at this one. Measured with Al alone, in other stacks: +40 mV for each 10¹⁴/cm² (Suarez-Segovia et al., IEEE Electron Device Letters), and +0.12 V for 0.56 nm of its oxide (Zheng et al., IEEE Transactions on Electron Devices, 2022).", "limits": "There is no silicon channel, gate metal or fixed charge, and the layer was put at the interface by hand. The potentials have no explicit long-range electrostatics. PET-MAD's energies favour large dipoles more than r²SCAN's do, so it probably exaggerates differences between layers. The slab's free faces can set its gap. The melt's height is fixed by an assumed volume for each oxide, which the added thickness mostly repeats.", "note": "This is one small glass. Its step scatters from glass to glass by 0.6 to 1.2 V, depending on the layer, so only the mean of many is a prediction. A state's shares are as the DFT code divides it among the atoms, and another division would give other shares.", "zero_of_the_shifts": "The blank only adds HfO₂ to HfO₂, which should shift nothing, yet its vacuum step lies 0.21 ± 0.05 V from that of the stack with no layer, for an unknown cause. So the zero of these shifts is unsure by about that much, and those from the blank were mostly more negative than the measured ones.", "threshold_shift_of_all_cells_V": {"mean": 0.254, "standard_error": 0.081, "cells": 128, "mean_from_the_stack_with_no_layer": 0.468}, "r2SCAN": {"vacuum_step_hafnia_less_silica_eV": -2.417, "slab_gap_eV": 3.851, "highest_filled_state_shares": {"O": 0.96, "Si": 0.03, "Hf": 0.01, "Al": 0.01}, "lowest_empty_state_shares": {"O": 0.4, "Si": 0.0, "Hf": 0.58, "Al": 0.01}, "threshold_shift_V": 1.074, "largest_force_left_eV_per_angstrom": 0.109, "dopants": {"Al": {"effective_coordination_number": 3.91, "oxygen_bond_angstrom": 1.756, "share_of_its_oxygens_on_Si": 0.71, "share_of_its_oxygens_on_Hf": 0.5}}, "Si_O_Si_bridges": 39, "oxygens_on_one_Si": 19, "O_O_bonds": 0}, "structure_from_the_learned_potentials": {"cell_angstrom": [10.5, 10.5, 27.0], "elements": "O O O O O Si Si O Si Si Si O Si Si O O O Si O Si Si O O Si Si Si O O O O O Si O O O O O O O O Si O O O Si O O O O O O O O Si O O O Si Si O Si Si Si O Si O Si O O O O O Hf O O O Hf O Hf O O O O O O O Hf O O O Hf Hf O O O O Hf O O O O O O Hf Hf O Hf O Hf O O Hf O O Hf Hf O O Hf O Hf O Hf O Hf O Hf O O Hf O Hf O O Hf O O O O O O O Hf Hf Al Al O O O O Al Al O O", "tags": "1010110000001111001011010011000100110011101000010101110010110100101101102112222212121122122122212121111111122221112221122112111222121212212112111111111111", "positions_angstrom": [[10.434, 7.281, 13.601], [6.463, 9.793, 5.038], [8.31, 6.86, 11.788], [7.145, 3.904, 5.419], [5.16, 6.07, 12.213], [9.429, 0.945, 8.842], [5.062, 9.721, 5.876], [4.737, 3.018, 5.962], [2.286, 0.317, 5.956], [1.471, 7.931, 7.225], [6.609, 5.971, 8.311], [3.157, 4.156, 7.692], [0.251, 0.586, 13.644], [0.688, 6.111, 12.767], [1.359, 7.979, 8.866], [10.257, 4.81, 12.654], [5.326, 6.929, 7.937], [5.747, 4.28, 6.154], [10.472, 1.811, 14.66], [3.699, 2.698, 7.152], [1.933, 7.184, 10.171], [4.618, 1.869, 10.977], [3.79, 0.089, 5.32], [5.401, 2.426, 17.085], [8.681, 3.822, 5.987], [6.807, 9.943, 8.305], [10.427, 0.051, 9.738], [6.178, 0.209, 12.122], [4.597, 8.189, 5.766], [6.177, 4.528, 7.704], [0.676, 4.201, 8.331], [3.561, 1.844, 9.782], [8.748, 3.639, 7.607], [8.982, 10.395, 5.099], [0.693, 6.807, 11.227], [6.62, 6.116, 9.91], [1.889, 9.407, 6.667], [8.011, 6.479, 7.59], [9.682, 2.363, 9.565], [7.821, 0.64, 8.83], [2.16, 4.34, 8.942], [4.516, 2.015, 8.371], [6.744, 4.793, 15.088], [9.978, 0.842, 7.315], [9.97, 1.032, 5.699], [5.452, 10.163, 7.415], [8.366, 7.775, 5.276], [2.553, 3.116, 9.924], [2.732, 6.909, 6.972], [3.22, 7.832, 10.871], [0.962, 0.732, 5.092], [1.036, 9.25, 11.521], [2.519, 0.59, 10.053], [1.125, 0.21, 10.844], [9.45, 2.54, 5.34], [2.49, 1.681, 6.829], [6.061, 8.123, 11.806], [7.912, 9.303, 5.617], [6.734, 9.525, 11.186], [6.163, 9.399, 9.67], [9.066, 6.73, 6.331], [6.704, 6.424, 11.5], [4.341, 6.862, 6.627], [4.889, 5.607, 5.722], [4.983, 1.28, 12.436], [9.337, 5.275, 5.649], [9.692, 3.828, 8.901], [8.298, 9.428, 11.149], [0.046, 7.358, 6.661], [2.423, 5.715, 9.684], [9.155, 4.843, 9.985], [7.828, 9.237, 7.251], [9.788, 9.33, 20.422], [1.824, 5.838, 18.055], [5.771, 1.05, 16.371], [0.4, 0.581, 20.143], [7.119, 7.58, 21.513], [5.968, 2.33, 21.952], [4.528, 2.328, 20.433], [3.16, 9.322, 21.895], [9.746, 9.151, 18.156], [0.716, 5.831, 21.958], [1.304, 10.017, 14.455], [5.968, 5.834, 21.952], [5.41, 2.56, 13.332], [9.596, 2.587, 18.163], [7.12, 4.081, 21.518], [3.158, 5.825, 21.906], [7.13, 8.843, 16.889], [0.401, 4.079, 20.146], [9.785, 2.331, 20.425], [3.113, 7.438, 17.825], [3.122, 0.579, 19.947], [5.648, 4.078, 20.136], [3.159, 2.321, 21.911], [4.65, 7.578, 16.46], [9.786, 5.831, 20.421], [4.494, 3.676, 16.44], [0.716, 2.328, 21.962], [1.608, 4.132, 16.203], [9.738, 7.468, 16.238], [4.304, 2.102, 18.276], [1.932, 7.299, 15.938], [5.671, 4.491, 13.518], [0.286, 2.526, 16.496], [9.568, 4.281, 16.199], [0.382, 5.789, 16.592], [5.649, 7.577, 20.127], [4.531, 5.827, 20.432], [3.126, 7.566, 19.947], [8.407, 2.334, 21.89], [8.408, 7.675, 17.793], [6.69, 3.205, 17.577], [4.36, 5.665, 14.737], [1.868, 7.576, 21.532], [1.866, 4.076, 21.538], [8.376, 4.08, 19.933], [0.807, 0.531, 16.852], [5.534, 5.601, 16.448], [8.376, 0.585, 19.933], [7.116, 0.581, 21.516], [9.664, 5.847, 18.284], [2.623, 0.471, 17.858], [8.407, 9.331, 21.883], [2.913, 4.046, 17.813], [1.848, 2.363, 17.977], [9.768, 8.538, 12.156], [3.123, 4.068, 19.954], [0.717, 9.328, 21.959], [4.533, 9.327, 20.424], [9.526, 10.05, 13.457], [1.868, 0.576, 21.534], [1.845, 9.028, 17.934], [0.404, 7.581, 20.138], [8.357, 4.177, 17.83], [5.968, 9.33, 21.946], [8.408, 5.834, 21.885], [4.337, 9.442, 18.319], [8.378, 7.578, 19.93], [7.176, 4.815, 12.138], [4.337, 5.688, 18.233], [5.646, 0.58, 20.131], [0.486, 9.103, 16.463], [5.371, 9.596, 16.66], [3.028, 6.794, 14.556], [8.891, 5.118, 11.654], [0.831, 1.139, 12.194], [3.461, 10.258, 15.982], [2.16, 5.909, 13.345], [3.652, 8.278, 13.737], [4.316, 7.666, 12.151], [3.047, 9.935, 14.261], [3.789, 0.49, 13.152], [7.182, 5.99, 17.555]]}, "structure_after_r2SCAN": {"cell_angstrom": [10.5, 10.5, 27.0], "elements": "O O O O O Si Si O Si Si Si O Si Si O O O Si O Si Si O O Si Si Si O O O O O Si O O O O O O O O Si O O O Si O O O O O O O O Si O O O Si Si O Si Si Si O Si O Si O O O O O Hf O O O Hf O Hf O O O O O O O Hf O O O Hf Hf O O O O Hf O O O O O O Hf Hf O Hf O Hf O O Hf O O Hf Hf O O Hf O Hf O Hf O Hf O Hf O O Hf O Hf O O Hf O O O O O O O Hf Hf Al Al O O O O Al Al O O", "tags": "1010110000001111001011010011000100110011101000010101110010110100101101102112222212121122122122212121111111122221112221122112111222121212212112111111111111", "positions_angstrom": [[10.579, 6.966, 13.613], [6.463, 9.793, 5.038], [8.409, 6.558, 11.947], [7.145, 3.904, 5.419], [5.331, 5.809, 12.21], [9.439, 0.927, 8.847], [5.062, 9.721, 5.876], [4.737, 3.018, 5.962], [2.286, 0.317, 5.956], [1.471, 7.931, 7.225], [6.609, 5.971, 8.311], [3.157, 4.156, 7.692], [0.699, 0.075, 13.636], [0.826, 5.778, 12.819], [1.379, 7.918, 8.865], [10.389, 4.488, 12.632], [5.326, 6.929, 7.937], [5.747, 4.28, 6.154], [11.052, 1.264, 14.707], [3.699, 2.698, 7.152], [1.972, 7.176, 10.207], [4.615, 1.64, 10.97], [3.79, 0.089, 5.32], [6.204, 1.832, 16.94], [8.681, 3.822, 5.987], [6.807, 9.943, 8.305], [10.445, 0.034, 9.741], [6.443, 0.038, 11.968], [4.597, 8.189, 5.766], [6.177, 4.528, 7.704], [0.676, 4.201, 8.331], [3.572, 1.759, 9.749], [8.748, 3.639, 7.607], [8.982, 10.395, 5.099], [0.84, 6.541, 11.309], [6.702, 6.066, 9.895], [1.889, 9.407, 6.667], [8.011, 6.479, 7.59], [9.677, 2.352, 9.562], [7.825, 0.615, 8.881], [2.17, 4.311, 8.95], [4.516, 2.015, 8.371], [7.24, 4.45, 14.738], [9.978, 0.842, 7.315], [9.97, 1.032, 5.699], [5.452, 10.163, 7.415], [8.366, 7.775, 5.276], [2.58, 3.048, 9.919], [2.732, 6.909, 6.972], [3.359, 7.693, 10.865], [0.962, 0.732, 5.092], [1.136, 8.889, 11.175], [2.573, 0.452, 9.884], [1.245, -0.049, 10.705], [9.45, 2.54, 5.34], [2.49, 1.681, 6.829], [6.233, 7.905, 11.772], [7.912, 9.303, 5.617], [6.926, 9.271, 11.106], [6.277, 9.218, 9.627], [9.066, 6.73, 6.331], [6.85, 6.17, 11.483], [4.341, 6.862, 6.627], [4.889, 5.607, 5.722], [5.157, 0.965, 12.333], [9.337, 5.275, 5.649], [9.708, 3.811, 8.881], [8.485, 9.08, 11.096], [0.046, 7.358, 6.661], [2.462, 5.69, 9.673], [9.239, 4.848, 9.972], [7.828, 9.237, 7.251], [10.642, 8.725, 20.339], [2.637, 5.261, 17.987], [6.439, 0.462, 16.157], [1.254, -0.025, 20.06], [7.973, 6.974, 21.43], [6.822, 1.725, 21.869], [5.382, 1.723, 20.35], [4.014, 8.716, 21.812], [10.492, 8.554, 18.113], [1.57, 5.225, 21.875], [1.754, 9.461, 14.4], [6.822, 5.228, 21.869], [5.586, 2.196, 13.285], [10.416, 1.993, 18.127], [7.974, 3.476, 21.435], [4.012, 5.22, 21.823], [7.861, 8.259, 16.887], [1.255, 3.473, 20.063], [10.639, 1.725, 20.342], [3.893, 6.885, 17.749], [3.977, -0.027, 19.864], [6.502, 3.473, 20.054], [4.013, 1.715, 21.828], [5.408, 7.04, 16.321], [10.64, 5.225, 20.338], [5.338, 3.145, 16.373], [1.57, 1.722, 21.879], [2.395, 3.541, 16.168], [10.49, 6.862, 16.226], [5.159, 1.522, 18.18], [2.605, 6.815, 15.953], [5.919, 4.107, 13.374], [1.084, 1.939, 16.487], [10.338, 3.691, 16.154], [1.156, 5.191, 16.555], [6.504, 6.971, 20.044], [5.385, 5.221, 20.349], [3.98, 6.961, 19.864], [9.261, 1.729, 21.807], [9.155, 7.055, 17.726], [7.58, 2.48, 17.389], [4.708, 5.103, 14.754], [2.722, 6.97, 21.449], [2.72, 3.47, 21.455], [9.23, 3.475, 19.85], [1.596, -0.042, 16.844], [6.258, 5.12, 16.286], [9.23, -0.021, 19.85], [7.971, -0.024, 21.433], [10.455, 5.237, 18.231], [3.42, -0.115, 17.808], [9.261, 8.726, 21.8], [3.739, 3.473, 17.728], [2.686, 1.79, 17.939], [9.939, 8.167, 12.105], [3.977, 3.463, 19.871], [1.571, 8.723, 21.876], [5.387, 8.721, 20.341], [9.896, 9.661, 13.42], [2.722, -0.029, 21.451], [2.619, 8.461, 17.954], [1.258, 6.976, 20.055], [9.14, 3.562, 17.765], [6.822, 8.725, 21.863], [9.262, 5.229, 21.802], [5.16, 8.862, 18.206], [9.232, 6.973, 19.848], [7.284, 4.476, 11.906], [5.146, 5.147, 18.141], [6.5, -0.025, 20.048], [1.222, 8.532, 16.481], [6.13, 9.008, 16.505], [3.452, 6.274, 14.454], [9.018, 4.844, 11.658], [1.197, 0.681, 12.19], [4.104, 9.667, 15.911], [2.259, 5.475, 13.486], [3.996, 7.793, 13.692], [4.53, 7.415, 12.029], [3.508, 9.444, 14.24], [4.096, 0.017, 13.068], [7.961, 5.344, 17.384]]}, "run_times": ["melt and quench of 2 cells with the learned potential PET-MAD, 64 runs (154 atoms): 1,910 to 7,190 s each on 4 vCPUs (AMD EPYC, Intel Xeon).", "r²SCAN relaxation, 128 runs (154 atoms): 103 to 840 s each on 16 vCPUs (AMD EPYC, Intel Xeon).", "HSE06 single point, 4 runs (154 atoms): 361 to 595 s each on 16 vCPUs (AMD EPYC)."]}